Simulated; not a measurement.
{"formula": "BiCdSe2I", "space_group": "C2/m", "property": "phonon spectrum", "method": {"name": "harmonic phonons by finite displacements in r²SCAN+rVV10", "program": "The DFT code for the forces and phonopy 4.13 for the interpolation, with our own scripts for the force constants and sums", "known_error": "In our tests of r²SCAN on insulators without moments, the highest optical frequency at Γ, without any longitudinal shift, was typically 1.3% from the measured one (91 crystals) and the entropy at 298 K 1.2% (62), with nine in ten within about 6 and 4%, but one soft polar mode was 30% too low."}, "notes": ["The force constants are from frozen waves at 6 distinct wavevectors, on a superlattice that is at least 8 Å across.", "The LO–TO splitting is from Born charges and ε∞ found by perturbation theory with r²SCAN.", "The optical frequencies at Γ are without the shift of the longitudinal modes.", "The sums over the modes are given whether or not the crystal survives to each temperature, and leave out anharmonicity and thermal expansion.", "An instability between the calculated wavevectors could be missed, as could a weak one to a uniform strain.", "The Debye temperature is that of a Debye spectrum with the same mean frequency, and can lie far from the usual one, which rests on the sound waves.", "The dispersion's lines are in the reciprocal axes of the conventional cell, and run from Γ up to the wave that doubles the primitive cell. A point with * is interpolated, which is least sure for the lowest branches, and can make a real mode imaginary. At ζ = 0 the longitudinal modes have their shift for that direction. On a superlattice under 10 Å across, a low mode with * can be off by half or more, as one was in our test of HfVGe. Here the interpolation may well make the lowest modes too soft.", "Wavevectors q are in the reciprocal axes of the conventional cell.", "The vibrations are calculated without spin–orbit coupling, which can shift them with such heavy atoms.", "The remaining notes are on the crystal's structure and ground state.", "Without spin–orbit coupling, the gap in r²SCAN+rVV10 of a compound of Pb, Bi or Po can be far wider than the real one, as it is in PbTe and Bi₂Te₃.", "With spin–orbit coupling a gap in r²SCAN+rVV10 is usually too narrow, so it needn't be nearer the real one than the gap without."], "caution": "Some of these results are doubtful; see the notes after them.", "structure": {"cell": {"a": 13.636, "b": 4.193, "c": 10.19, "beta": 91.44}, "sites": [["Bi", "4i", 0.2846, 0, 0.1874], ["Cd", "2a", 0, 0, 0], ["Cd", "2c", 0, 0, 0.5], ["Se", "4i", 0.0795, 0, 0.7582], ["Se", "4i", 0.3578, 0, 0.9419], ["I", "4i", 0.3602, 0, 0.5754]], "relaxed_in": "r²SCAN+rVV10", "starting_structure": "a calculated one from the Materials Project"}, "values": {"has_imaginary_modes": false, "highest_frequency_cm-1": 198, "optical_frequencies_at_gamma_cm-1": [31, 32, 36, 52, 53, 57, 58, 64, 72, 73, 77, 81, 93, 104, 105, 107, 113, 120, 136, 140, 143, 161, 164, 174, 181, 186, 193], "highest_longitudinal_frequency_at_gamma_cm-1": 198, "frequencies_at_zone_boundary_cm-1": {"q = (0, 0, 1/2)": [17, 22, 28, 29, 34, 34, 48, 55, 56, 59, 69, 73, 74, 82, 87, 89, 101, 108, 109, 115, 125, 128, 141, 143, 162, 165, 182, 187, 187, 196], "q = (1, 0, 1/2)": [23, 29, 29, 32, 40, 44, 50, 51, 54, 57, 59, 62, 82, 83, 83, 102, 107, 109, 120, 121, 121, 131, 137, 140, 162, 173, 174, 182, 190, 193], "q = (1, 0, 0)": [25, 29, 32, 34, 40, 41, 43, 48, 54, 55, 58, 63, 65, 81, 92, 94, 109, 120, 121, 124, 125, 135, 137, 140, 165, 167, 177, 184, 189, 193], "q = (1/2, 1/2, 1/2)": [38, 38, 45, 45, 48, 48, 56, 57, 57, 63, 74, 76, 84, 89, 89, 102, 106, 112, 118, 121, 132, 137, 143, 153, 153, 154, 169, 181, 186, 186], "q = (1/2, 1/2, 0)": [38, 42, 43, 44, 47, 50, 52, 57, 59, 60, 73, 75, 80, 88, 93, 101, 108, 112, 119, 125, 134, 138, 141, 153, 154, 154, 164, 182, 186, 186]}, "dispersion_cm-1": {"(ζ, 0, 0)": {"ζ = 0": [0, 0, 0, 31, 32, 40, 52, 53, 57, 59, 64, 72, 73, 77, 81, 104, 105, 107, 111, 113, 133, 140, 143, 143, 161, 174, 175, 183, 186, 193], "ζ = 1/2*": [17, 22, 30, 31, 35, 37, 46, 50, 54, 56, 59, 67, 70, 81, 90, 96, 107, 114, 115, 120, 131, 138, 140, 141, 164, 169, 177, 183, 188, 193], "ζ = 1": [25, 29, 32, 34, 40, 41, 43, 48, 54, 55, 58, 63, 65, 81, 92, 94, 109, 120, 121, 124, 125, 135, 137, 140, 165, 167, 177, 184, 189, 193]}, "(0, ζ, 0)": {"ζ = 0": [0, 0, 0, 32, 35, 36, 52, 53, 57, 59, 64, 72, 73, 77, 93, 103, 105, 107, 113, 120, 135, 138, 140, 161, 164, 169, 174, 181, 186, 193], "ζ = 1/2*": [37, 42, 43, 46, 47, 51, 53, 56, 60, 63, 66, 74, 77, 90, 97, 98, 108, 117, 121, 126, 129, 133, 148, 148, 152, 157, 165, 182, 185, 187], "ζ = 1": [25, 29, 32, 34, 40, 41, 43, 48, 54, 55, 58, 63, 65, 81, 92, 94, 109, 120, 121, 124, 125, 135, 137, 140, 165, 167, 177, 184, 189, 193]}, "(0, 0, ζ)": {"ζ = 0": [0, 0, 0, 31, 32, 38, 52, 54, 59, 64, 71, 72, 73, 78, 81, 98, 104, 105, 107, 113, 125, 136, 140, 143, 161, 165, 174, 186, 192, 197], "ζ = 1/4*": [12, 13, 22, 29, 33, 35, 47, 59, 60, 60, 68, 73, 73, 81, 82, 94, 102, 108, 109, 113, 125, 132, 140, 143, 161, 165, 177, 187, 190, 197], "ζ = 1/2": [17, 22, 28, 29, 34, 34, 48, 55, 56, 59, 69, 73, 74, 82, 87, 89, 101, 108, 109, 115, 125, 128, 141, 143, 162, 165, 182, 187, 187, 196]}}, "density_of_states": {"bin_width_cm-1": 10, "percent_of_modes": [0, 1, 3, 7, 9, 10, 5, 6, 5, 4, 5, 7, 6, 4, 6, 4, 4, 2, 9, 1]}, "mean_frequency_cm-1": 100, "mean_frequency_by_element_cm-1": {"Bi": 73, "Cd": 84, "Se": 134, "I": 75}, "debye_temperature_of_the_mean_frequency_K": 192, "widest_gap_cm-1": 0, "zero_point_energy_meV_per_atom": 18.6, "vibrational_free_energy_meV_per_atom": {"50 K": 17, "100 K": 8, "200 K": -23, "298 K": -67, "600 K": -244, "1000 K": -540}, "vibrational_entropy_J_per_K_mol_atoms": {"50 K": 10.0, "100 K": 22.1, "200 K": 37.6, "298 K": 47.2, "600 K": 64.4, "1000 K": 77.1}, "isochoric_heat_capacity_J_per_K_mol_atoms": {"50 K": 13.7, "100 K": 20.5, "200 K": 23.7, "298 K": 24.3, "600 K": 24.8, "1000 K": 24.9}, "isochoric_specific_heat_at_298_K_J_per_g_K": 0.201, "mean_on_site_force_constant_N_per_m": {"Bi": 94, "Cd": 58, "Se": 93, "I": 49}, "rms_displacement_along_one_axis_at_298_K_Å": null, "rms_displacement_along_one_axis_at_0_K_Å": null, "rms_displacement_by_axis_at_298_K_Å": null}, "ground_state": {"method": "r²SCAN+rVV10", "program": "dft", "energy_above_hull_meV_per_atom": 3, "magnetic_order": "none"}, "notes_on_the_results": {"notes": ["No mode is imaginary at the wavevectors that were calculated. Between them the interpolation dips to 14i cm⁻¹ in a few modes, which is probably its own error. Calculated directly at q = (1/8, 1/8, 0), where it gave 13i, the lowest mode is 15 cm⁻¹.", "The zone's boundary is listed only where a wave doubles the cell. The softest mode there has 59% of its kinetic energy on Bi, 26% on Se and 15% on Cd, and moves the atoms mostly along b.", "The spectrum has no gap wider than 6 cm⁻¹.", "The displacements are unsettled and may be far off, and the sums at 50 to 200 K are less sure than the rest, since they rest on the longest waves, which the interpolation makes too soft."]}, "run_times": {"this_property": ["r²SCAN+rVV10 single point (10 atoms, 96 k-points): 21 s on 4 vCPUs (AMD EPYC).", "r²SCAN+rVV10 single point, 105 runs: from 11 s (10 atoms, 96 k-points) to 6.5 min (80 atoms, 15 k-points) on 16 vCPUs, summing to 99 min.", "r²SCAN DFPT permittivity and Born charges with their ground state (10 atoms, 60 k-points, further k-points of its own for the field's response): 86 s on 16 vCPUs (AMD EPYC).", "phonopy, phonon spectrum and thermal properties from given force constants (10 atoms): 3 s on 4 vCPUs (AMD EPYC).", "phonopy, phonon density of states from given force constants (10 atoms): 3 s on 4 vCPUs (AMD EPYC).", "phonopy, phonon dispersion from given force constants (10 atoms): 2 s on 4 vCPUs (AMD EPYC).", "Together these used 27 vCPU-hours."]}}